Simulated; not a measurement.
{"formula": "YScP", "space_group": "I4/mmm", "property": "a calculation that gave no result", "of": {"calculation": "magnetocrystalline anisotropy", "settings": {"functional": "r2SCAN", "self-consistent": false}}, "method": {"name": "magnetocrystalline anisotropy, for the crystal as relaxed in r²SCAN", "program": "dft"}, "notes": ["The remaining notes are on the crystal's structure and ground state.", "r²SCAN can give a metal moments that are too large, or that the real one lacks, and can choose the wrong order."], "structure": {"cell": {"a": 4.052, "c": 15.362}, "sites": [["Y", "4e", 0, 0, 0.1789], ["Sc", "4c", 0, 0.5, 0], ["P", "4e", 0, 0, 0.3725]], "relaxed_in": "r²SCAN", "starting_structure": "a calculated one from the Alexandria database"}, "ground_state": {"method": "r²SCAN", "program": "dft", "energy_above_hull_meV_per_atom": 59, "magnetic_order": "ferromagnetic"}, "notes_on_the_results": {"notes": ["The anisotropy is not settled, since the spins' response to spin–orbit coupling could not be solved."]}, "run_times": {"this_calculation": ["r²SCAN single point with force-theorem magnetic anisotropy, stopped by an error (6 atoms, 486 k-points, spin-polarised): 65 s on 16 vCPUs (AMD EPYC)."]}}